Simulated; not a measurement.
{"property": "capture of carriers at a defect's level", "host": "wurtzite AlN", "formula": "AlN", "space_group": "P6_3mc", "defect": "C on a site of N next to Li on a site of Al", "symbol": "C_N–Li_Al", "level": "(-2/-3)", "series": ["Capture at the levels of C_N–Li_Al in wurtzite AlN", "Capture at the (-2/-3) level of C_N in wurtzite AlN, alone and with a neighbouring defect", "Capture at the (-2/-3) level of Li_Al in wurtzite AlN, alone and with a neighbouring defect"], "method": "Every value is calculated by DFT, and not measured, in our plane-wave PAW DFT code. Each is under its method's name: the screened hybrid HSE06; DD-r²SCAN, which is r²SCAN with a share of 1/ε∞ = 0.236 of unscreened exact exchange; the middle-range hybrid HISS; or plain r²SCAN, whose gap is too narrow. The cell has 160 sites, on r²SCAN's lattice, with one mean-value k-point and smooth cutoffs centred on 480 eV (HSE06 and HISS) and 510 eV (DD-r²SCAN and r²SCAN). Each charge's start came from a search of many sites, shapes and spins in r²SCAN and HSE06, on an earlier build. HSE06 relaxed those starts. To find two states that a downhill path joins, one charge's structure is then given the other charge and relaxed. Each method relaxed both states at those spins, and followed each along the line through the minima, with closed shells kept unpolarised. Lower electronic states were searched for at both minima's structures, and not at the other points. The points take a looser SCF tolerance than the default, which moved a test's energy by under 0.2 meV. Where the carrier leaves its orbital on the defect, the difference of the two curves is extended as a straight line. Levels have Kumagai and Oba's correction (Phys. Rev. B 89, 195205), and count from that method's own band edges. The ions beyond the cell are added, as a second vibration that a point charge displaces, to the relaxation energies, Huang–Rhys factors, light, barriers and cross-sections. Cross-sections follow Alkauskas, Yan and Van de Walle (Phys. Rev. B 90, 075202), on each method's anharmonic curves. All take HSE06's electron–phonon coupling with the bands within 26 meV of the edge, uncorrected for the cell's charge, and a point charge's Sommerfeld factor at HSE06's harmonic mean mass. That analysis is by our own code. There is no spin–orbit coupling, dispersion term, vibrational entropy or narrowing of the gap by vibrations.", "lab_check": {"result": "This kind missed most of the marks that were set before it was compared with measurements. Only its levels passed. The figures are HSE06's, mostly for Si, Ge and GaN, and no gate oxide or silicon nitride was checked.", "levels": "Passed in HSE06 and DD-r²SCAN, and missed in the other two. 55 of 57 were found, and missed by 0.13 eV on average (10% of the gap), and by up to 0.67. DD-r²SCAN's missed by 0.13, HISS's by 0.18 and r²SCAN's by 0.28. Differences within a host missed by 0.14 eV, which is 90% of their mean size, though those over 0.2 eV had the right sign in 93% of pairs. The only three in oxides (Ga₂O₃ and ZnO) were all about 0.4 eV too shallow (34 to 71% of their depth). HSE06's gaps of GaN and AlN are 8% too narrow, and the other hybrids' 5 to 16% too wide. Oxides' gaps may be further off.", "relaxation_energies": "Missed. 20 were too large by 0.17 eV on average (53% of the measured mean), as an offset and not a factor, and the other hybrids' were larger still. In GaN about 0.07 eV of that comes from how the measured ones are defined. Changes within a host were good to 28%, and those over 0.1 eV had the right sign in 96% of pairs. Ten phonon energies were 37% too low, largely as they leave out the ions beyond the cell.", "light": "Missed. All 16 energies were too low, by 0.45 eV on average (17%; DD-r²SCAN's missed by 12% and HISS's by 11%) and by up to 1.3 in ZnO, though changes over 0.2 eV within a host all had the right sign. Ten widths in GaN were within 11% on average, but their order was unreliable.", "cross_sections": "Missed badly. 30 of 44 got a value. The 16 that release under three times their relaxation energy were off by a median factor of 10, and by up to 10⁵. The other 14 were off by a median factor of about 6,000, and by up to 10¹⁰ or more, nearly all too low, as were all 7 at attractive centres.", "barriers": "Missed. The cross-sections' own had a value for only 11, which missed by 0.02 eV on average, or as much as their size. Of the 16 classical barriers on the curves, 8 were under 0.1 eV, and the rest were 0.12 to 2.3 eV. So a high barrier or a small cross-section here doesn't show that the real capture is slow."}, "known_error": "A random sample, of 69 levels of 25 defects, was repeated in HSE06 in a cell about twice as large, at one k-point. In gaps over 2 eV the levels moved by 0.3% of the gap on average, the relaxation energies by 1.5% of their mean and the barriers by 5% of theirs. In narrower gaps those were 1.3%, 7% and 27%, the last mostly in a few cases. Cross-sections typically moved under twofold, but at worst by over 10⁵ (in Ge). By the later, fuller set of those repeats, about one in nine distances between the minima, and one in seven Huang–Rhys factors, moved by 10% or more. Searching 26 crossings in all coordinates changed their barriers by about 20% of their mean, and lowered 5 by over 0.1 eV. In a small cell, VASP's HSE06 repeated 172 sums of the two relaxation energies to 0.3% of their mean in the wider gaps, and to 0.5% in the narrower. In one more it ended in another electronic state, and was 55% higher. A barrier that rests on an extended curve is rough. Searching 61 defects again, with three times the random moves, found a lower state at 7 of their 183 stable charges (4%).", "definitions": "Q is the mass-weighted distance along the straight line from the higher charge's minimum (x = 0) to the lower's (x = 1). A charge's relaxation energy is its energy at the other's structure above its own minimum. Its phonon energy is from the cell's curvature along Q about that minimum, and its Huang–Rhys factor counts the phonons in its relaxation. A barrier on the curves is the least classical energy at which the two states meet, with the carrier at its band's edge. Tunnelling or a crossing off the line can make a real activation energy far lower, and a repulsive centre's field adds to it. Marcus's is (released − λ)²/4λ, for the mean relaxation energy λ, where the two are within twofold. A capture is inverted if it releases more than the final charge's relaxation energy. Light's energies are vertical ones, between the level and that band's edge. They're given where they lie in the gap and both charges keep the carrier on the defect, and don't show that it glows. A width is at half height, for a Gaussian. It takes one vibration along the line for all those in the cell, and so is narrower than they would give wherever soft and stiff ones both take part. A cross-section is for direct capture by many phonons alone, into one final structure, and is the coefficient over √(3kT/m), with the density-of-states mass. It leaves out capture through excited or hydrogen-like states, other vibrations, Auger capture and light, so a real one can be far larger. The carrier is taken to be in its band, though many oxides trap holes by themselves. A host's atom between the sites, with an empty site beside it, has sometimes just swung aside by about 1 Å, with its bonds whole. A small v is a vacancy.", "notes_with_values_in_HSE06_unless_they_name_another_method": ["Some of these results are doubtful; see the notes after them."], "band_gap_eV": {"HSE06": 5.59, "DD-r²SCAN": 6.65, "HISS": 6.62, "r²SCAN": 4.91}, "level_above_valence_band_eV": {"HSE06": 4.0, "DD-r²SCAN": 4.6, "HISS": 4.57, "r²SCAN": 3.5}, "distance_between_the_minima_u½Å": {"HSE06": 2.42, "DD-r²SCAN": 2.58, "HISS": 2.7, "r²SCAN": 2.4}, "longest_move_of_an_atom_Å": {"HSE06": 0.41, "DD-r²SCAN": 0.45, "HISS": 0.47, "r²SCAN": 0.41}, "part_of_each_relaxation_energy_from_ions_beyond_the_cell_eV": 0.2, "states": [{"charge": -2, "net_spin_μB": 1, "structure_in_HSE06": "One C lies on a 4-fold site of N, with 3 Al at 1.89 Å and 1 Li at 2.21 Å. One Li lies on a 4-fold site of Al, with 3 N at 1.99 to 2.00 Å and 1 C at 2.21 Å. Those two atoms are 2.21 Å apart.", "relaxation_energy_eV": {"HSE06": 1.25, "DD-r²SCAN": 1.38, "HISS": 1.48, "r²SCAN": 1.2}, "phonon_energy_meV": {"HSE06": 46, "DD-r²SCAN": 48, "HISS": 49, "r²SCAN": 46}, "Huang_Rhys_factor": {"HSE06": 25.0, "DD-r²SCAN": 26.0, "HISS": 28.0, "r²SCAN": 24.0}}, {"charge": -3, "net_spin_μB": 0, "structure_in_HSE06": "One C lies 0.36 Å from a 4-fold site of N, with 4 Al at 1.85 to 2.22 Å and 1 Li at 2.17 Å. One Li lies on a 4-fold site of Al, with 3 N at 2.06 Å and 1 C at 2.17 Å. Those two atoms are 2.17 Å apart.", "relaxation_energy_eV": {"HSE06": 0.9, "DD-r²SCAN": 0.96, "HISS": 0.99, "r²SCAN": 0.88}, "phonon_energy_meV": {"HSE06": 39, "DD-r²SCAN": 40, "HISS": 41, "r²SCAN": 38}, "Huang_Rhys_factor": {"HSE06": 20.0, "DD-r²SCAN": 21.0, "HISS": 21.0, "r²SCAN": 20.0}}], "electron_capture": {"reaction": "C_N–Li_Al(-2) + e⁻ → C_N–Li_Al(-3)", "centre": "repulsive", "energy_released_eV": {"HSE06": 1.59, "DD-r²SCAN": 2.05, "HISS": 2.05, "r²SCAN": 1.4}, "Marcus's_barrier_eV": {"HSE06": 0.06, "DD-r²SCAN": 0.16, "HISS": 0.13, "r²SCAN": 0.03}, "emitted_light_eV": {"HSE06": 0.69, "DD-r²SCAN": 1.09, "HISS": 1.05, "r²SCAN": 0.52}, "its_width_at_0_K_eV": {"HSE06": 0.46, "DD-r²SCAN": 0.46, "HISS": 0.46}, "absorbed_light_that_frees_the_carrier_eV": {"HSE06": 2.84, "DD-r²SCAN": 3.43, "HISS": 3.53, "r²SCAN": 2.6}, "doubts_on_the_cross_section": "With the coupling at C_N–Li_Al(-2) instead, HSE06 gives 1.4e-23 cm².", "direct_multiphonon_cross_section_at_300_K_cm²": {"HSE06": 2.6e-22, "DD-r²SCAN": 2e-24, "HISS": 3.2e-24, "r²SCAN": 1.3e-21}, "its_range_among_the_hybrids_in_decades": 2.1, "in_HSE06": {"coupling_eV_per_u½Å": 0.0041, "coupling_taken_at": "C_N–Li_Al(-3)", "Sommerfeld_factor_at_300_K": 0.00012, "coefficient_at_300_K_cm³_per_s": 5.6e-15, "cross_section_cm²": {"150 K": 1.3e-23, "450 K": 1.3e-21}, "its_activation_energy_near_300_K_eV": 0.11}}, "hole_capture": {"reaction": "C_N–Li_Al(-3) + h⁺ → C_N–Li_Al(-2)", "centre": "attractive", "energy_released_eV": {"HSE06": 4.0, "DD-r²SCAN": 4.6, "HISS": 4.57, "r²SCAN": 3.5}, "barrier_rests_on_an_extended_curve_in": "HSE06, DD-r²SCAN, HISS and r²SCAN", "barrier_on_the_curves_eV": {"HSE06": "over 2.5", "DD-r²SCAN": "over 2.5", "HISS": "over 2.5"}, "Marcus's_barrier_eV": {"HSE06": 1.98, "DD-r²SCAN": "over 2.5", "HISS": 2.25, "r²SCAN": 1.46}, "emitted_light_eV": {"HSE06": 2.75, "DD-r²SCAN": 3.22, "HISS": 3.09, "r²SCAN": 2.3}, "its_width_at_0_K_eV": {"HSE06": 0.57, "DD-r²SCAN": 0.58, "HISS": 0.58, "r²SCAN": 0.55}, "absorbed_light_that_frees_the_carrier_eV": {"HSE06": 4.91, "DD-r²SCAN": 5.56, "HISS": 5.56, "r²SCAN": 4.38}, "doubts_on_the_cross_section": "In HSE06 the capture releases over three times its relaxation energy, where one vibration gives far too little, and other routes usually take over. An attractive centre often captures much faster through its hydrogen-like states.", "direct_multiphonon_cross_section_at_300_K_cm²": {"HSE06": "under 1e-24", "DD-r²SCAN": "under 1e-24", "HISS": "under 1e-24", "r²SCAN": 7.2e-24}, "in_HSE06": {"coupling_eV_per_u½Å": 0.039, "coupling_taken_at": "C_N–Li_Al(-2)", "Sommerfeld_factor_at_300_K": 47.0}}, "agreement_between_methods": {"the_level_lies": {"in the gap's upper half": "HSE06, DD-r²SCAN, HISS and r²SCAN"}, "the_lower_barrier_on_the_curves_is": {"the electron's": "HSE06, DD-r²SCAN, HISS and r²SCAN"}, "the_electron's_capture_is": {"inverted": "HSE06, DD-r²SCAN, HISS and r²SCAN"}, "the_hole's_capture_is": {"inverted": "HSE06, DD-r²SCAN, HISS and r²SCAN"}, "range_of_λ_among_the_hybrids_as_percent_of_its_mean": 14}, "atoms_in_HSE06": {"orbital_that_takes_the_carrier": "By Löwdin's projections at x = 0.5 and one k-point, which can make like atoms differ, it has 63% on C1 (mostly p), and 2% on the half of the atoms that is furthest from the defect.", "bonds_and_near_distances_that_change_most_Å_from_-2_to_-3": ["Al4–C1 2.808 → 2.222", "Al4–N7 1.944 → 2.346", "N3–Li1 1.998 → 2.062", "N2–Li1 1.993 → 2.056", "N1–Li1 1.993 → 2.055", "Al3–C1 1.893 → 1.855"], "columns": "atom | place at x = 0, in Å from the defect's middle | move to x = 1, in Å | moments at x = 0 and 1, in μB | Bader charges likewise", "nearest_atoms": ["Li1 | 0.00 0.00 -1.10 | 0.00 0.00 0.21 | 0.04 0.00 | 0.87 0.86", "Al1 | -1.60 0.93 1.48 | 0.01 -0.01 0.01 | 0.05 0.00 | 2.45 2.45", "Al2 | 1.60 0.93 1.48 | -0.01 -0.01 0.01 | 0.05 0.00 | 2.45 2.45", "Al3 | 0.00 -1.85 1.48 | 0.00 0.01 0.01 | 0.05 0.00 | 2.45 2.45", "N1 | -1.67 0.97 -1.61 | 0.00 0.00 0.00 | 0.02 0.00 | -2.44 -2.45", "N2 | 1.67 0.97 -1.61 | 0.00 0.00 0.00 | 0.02 0.00 | -2.44 -2.45", "N3 | 0.00 -1.93 -1.61 | 0.00 0.00 0.00 | 0.02 0.00 | -2.44 -2.45", "Al4 | 0.00 0.00 3.91 | 0.00 0.00 -0.41 | 0.03 0.00 | 2.48 2.47", "N4 | 1.59 0.92 3.42 | 0.07 0.04 0.02 | 0.03 0.00 | -2.48 -2.50", "N5 | -1.59 0.92 3.42 | -0.07 0.04 0.02 | 0.03 0.00 | -2.48 -2.50", "N6 | 0.00 -1.83 3.42 | 0.00 -0.08 0.02 | 0.03 0.00 | -2.48 -2.50", "N7 | 0.00 0.00 5.86 | 0.00 0.00 -0.01 | 0.00 0.00 | -2.48 -2.45"]}, "curves_in_HSE06": {"columns": "x | Q in u½Å | the cell's energy in eV above its own minimum, of C_N–Li_Al(-2) | of C_N–Li_Al(-3). Brackets mark a point that the curve leaves out, as one charge's electrons are changing their state there or before it, and a dash one that wasn't obtained.", "points": ["-1.02 | -2.47 | 2.661 | 4.438", "-0.81 | -1.95 | 1.451 | 3.056", "-0.58 | -1.39 | 0.645 | 2.037", "-0.34 | -0.81 | 0.193 | 1.329", "0.00 | 0.00 | 0.000 | 0.704", "0.25 | 0.60 | 0.082 | 0.406", "0.50 | 1.21 | 0.298 | 0.194", "0.75 | 1.81 | 0.623 | 0.055", "1.00 | 2.42 | 1.053 | 0.000", "1.41 | 3.41 | 2.085 | 0.240", "1.62 | 3.92 | 2.864 | 0.657", "1.84 | 4.46 | (3.911) | 1.473", "2.04 | 4.92 | – | 2.685"]}, "host_crystal": {"primitive_cell_Å": ["3.1071 0.0000 0.0000", "-1.5536 2.6908 0.0000", "0.0000 0.0000 4.9789"], "supercell_matrix": [[-4, 0, 0], [1, -2, 2], [2, 5, 0]], "nearest_image_Å": 12.4, "means_over_directions_in_r²SCAN": {"optical_permittivity": 4.24, "static_permittivity": 8.23, "mean_longitudinal_optical_phonon_meV": 113}, "masses_of_one_band_and_valley_in_HSE06": {"electron": {"density_of_states": 0.3, "harmonic_mean": 0.3}, "hole": {"density_of_states": 1.6, "harmonic_mean": 0.64}}}, "notes_on_the_results": {"notes_with_values_in_HSE06_unless_they_name_another_method": ["In the search for starts this pair at -3 lay above its separated parts at every Fermi level, so there it isn't bound, and would last only while they can't move."]}, "run_times": ["HSE06 relaxation and search for lower electronic states in our DFT code, 3 runs (160 atoms): 17 to 27 s each on one H100.", "HSE06 in our DFT code: both charges' relaxations, the points of both curves, and the searches for lower electronic states (160 atoms): 116 s on one H100.", "HSE06 relaxation of the perfect supercell, and band edges in the primitive cell, in our DFT code (160 atoms): 16 s on one H200.", "HSE06 electron–phonon couplings with the band edges in our DFT code (160 atoms): 80 s on one H100.", "DD-r²SCAN in our DFT code: both charges' relaxations, the points of both curves, and the searches for lower electronic states (160 atoms): 157 s on one H100.", "DD-r²SCAN relaxation of the perfect supercell, and band edges in the primitive cell, in our DFT code (160 atoms): 17 s on one H200.", "HISS in our DFT code: both charges' relaxations, the points of both curves, and the searches for lower electronic states (160 atoms): 221 s on one H100.", "HISS relaxation of the perfect supercell, and band edges in the primitive cell, in our DFT code (160 atoms): 34 s on one H200.", "r²SCAN in our DFT code: both charges' relaxations, the points of both curves, and the searches for lower electronic states (160 atoms): 383 s on 32 vCPUs (Intel Xeon 6975P-C).", "r²SCAN relaxation of the perfect supercell, and band edges in the primitive cell, in our DFT code (160 atoms): 12 s on one H200."]}